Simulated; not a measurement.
{"formula": "NbOI3", "space_group": "C2", "property": "orbital make-up of the electronic states", "method": {"name": "r²SCAN+rVV10, with Löwdin's projections of the states", "program": "our DFT code", "known_error": "In our tests on 61 crystals, our DFT code and VASP agreed within 0.05 eV on a centre and 1 point on a share nine times in ten, but another choice of orbitals often changes a share by 10 to 60% of itself, and typically moves a centre by 0.1 eV, or by 0.3 for an early metal's d and 0.7 for a metal's p."}, "notes": ["Our DFT code projects the states on free atoms' orbitals, made orthogonal by Löwdin's method, and our own script averages over energy, so counts and shares are approximate.", "A shell's centre is the mean energy of the middle 80% of its filled states, over all its element's atoms, and its marks are the means around their 10% and 90% points. Its count includes its share of the bonds, so a formally empty shell has one too.", "What a shell has below the lowest energy that is counted, as in the 2s bands of N, O and F, is left out, so its count can be short.", "Energies are from the valence-band top, and states are counted down to −12 eV. A shell may have gaps between its marks, so its centre is a mean and needn't be a level. Weight in a distant band can pull a mark far out, and the centre too.", "The shares of the highest filled and the lowest empty state are means over any states that are degenerate with them. Those within 0.3 eV can differ, since a flatter band nearby can outweigh that state.", "The rest of the states lies in shells that aren't named, such as most elements' outer s, or in no orbital, as between the atoms. Most metals' empty p shells aren't projected on, so their neighbours' counts and shares take in part of that weight.", "These states are calculated without spin–orbit coupling, which would split I 5p."], "caution": "The crystal's structure or ground state is in some doubt; see the notes after the results.", "structure": {"cell": {"a": 14.592, "b": 3.929, "c": 12.611, "beta": 120.01}, "sites": [["Nb", "4c", 0.1238, 0, 0.1963], ["O", "4c", 0.1176, 0.5421, 0.1869], ["I", "4c", 0.1048, 0.0567, 0.9548], ["I", "4c", 0.1082, 0.0491, 0.3974], ["I", "4c", 0.1671, 0.5501, 0.7093]], "relaxed_in": "r²SCAN+rVV10", "starting_structure": "a calculated one from the Materials Project"}, "values": {"filled_shells": {"Nb 4d": {"electrons_per_atom": 3.2, "centre_eV": -3.45, "lower_mark_eV": -5.5, "upper_mark_eV": -1.2}, "O 2p": {"electrons_per_atom": 4.7, "centre_eV": -4.22, "lower_mark_eV": -6.0, "upper_mark_eV": -2.2}, "I 5p": {"electrons_per_atom": 5.1, "centre_eV": -1.96, "lower_mark_eV": -3.7, "upper_mark_eV": -0.7}}, "shares_within_0.3_eV_of_the_valence_band_top_percent": {"I 5p": 96, "Nb 4d": 2, "O 2p": 1, "the rest": 1}, "shares_within_0.3_eV_of_the_conduction_band_bottom_percent": {"Nb 4d": 70, "I 5p": 27, "the rest": 3}, "shares_of_the_highest_filled_state_percent": {"I 5p": 98, "Nb 4d": 1}, "shares_of_the_lowest_empty_state_percent": {"Nb 4d": 76, "I 5p": 21, "the rest": 2}}, "ground_state": {"method": "r²SCAN+rVV10", "program": "our DFT code", "energy_above_hull_meV_per_atom": 1, "magnetic_order": "none"}, "notes_on_the_results": {"notes": ["The remaining notes are on the crystal's structure and ground state.", "At its size, the gap in r²SCAN+rVV10 is typically 20 to 40% too narrow, by our tests, and can be under half the real one."]}, "run_times": {"this_property": ["Our DFT code, r²SCAN+rVV10 single point with density of states (10 atoms, 8×8×8 k-mesh, 15×15×15 k-mesh for the density of states): 3.6 min on 16 vCPUs (AMD EPYC)."]}}